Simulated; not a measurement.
{"formula": "FeCr2S4", "space_group": "C2/m", "property": "surface energy and work function", "of": {"face": "(4 0 -1)", "termination": "S, with Cr at 0.66 Å beneath it as cut"}, "method": {"name": "r²SCAN on a slab", "program": "dft", "known_error": "In our r²SCAN tests on four faces of Fe and Ni, work functions were 0.25 to 1.0 eV too low, and Fe's mean surface energy matched measurement; other magnets' are untested."}, "notes": ["The slab was started in the crystal's magnetic order, and no other was tried at the face.", "The surface stress is rough: in our test on one face of a metal, it went from 0.8 to 1.9 N/m with the mesh and the thickness.", "The moments are sizes, for each element's outermost atoms, however deep those lie. Each is within a sphere whose radius is about 0.4 of its atom's shortest bond, so a change in that bond at the face changes the value by that alone.", "The cut breaks 10.9 Fe–S (2.50 Å), 5.4 Cr–S (2.40 Å) and 5.4 Fe–Cr (2.95 Å) bonds per nm², for the two new faces together.", "The slab is bare and stoichiometric. A learned potential (PET-OMat) chose its cut and starting positions, from which r²SCAN relaxed it. A reconstruction may have been missed, and no other thickness was tried.", "The remaining notes are on the crystal's structure and ground state.", "A real form can lie above another if it is made at high pressure or temperature. DFT can also misrank two forms, as r²SCAN puts rutile above anatase, and hcp Co above bcc.", "r²SCAN's large moments can open a gap in a chalcogenide or pnictide of Fe, Co or Ni that is really a metal, as FeSe is, though a real gap may also be over twice as wide.", "r²SCAN can choose the wrong magnetic order, or give one to a crystal that really has none."], "caution": "Some of these results are doubtful; see the notes after them.", "values": {"surface_energy_J_per_m2": 0.71, "work_function_eV": null, "tensile_surface_stress_averaged_over_directions_N_per_m": 1.5, "outer_atoms_move_out_from_slab_middle_A": {"S": -0.05}, "moment_within_spheres_of_topmost_atoms_μB": {"Cr": 2.67, "Fe": 3.2}, "their_moment_within_spheres_in_the_crystal_μB": {"Cr": 2.66, "Fe": 3.35}}, "structure": {"cell": {"a": 12.849, "b": 3.458, "c": 6.03, "beta": 118.29}, "sites": [["Fe", "2a", 0, 0, 0], ["Cr", "4i", 0.2609, 0, 0.2715], ["S", "4i", 0.1299, 0, 0.4519], ["S", "4i", 0.366, 0, 0.0291]], "relaxed_in": "r²SCAN", "starting_structure": "a calculated one from the Materials Project", "slab": {"atoms": 28, "thickness_A": 12.8, "surface_cell": {"a": 3.46, "b": 10.78, "gamma": 80.8}}}, "ground_state": {"method": "r²SCAN", "program": "dft", "energy_above_hull_meV_per_atom": 30, "magnetic_order": "ferrimagnetic", "kind_of_order_is_decided_in_this_method": false}, "notes_on_the_results": {"notes": ["The crystal has next to no gap, but the slab has one of 0.30 eV, and its Fermi level is taken at the middle of that. So its levels are unreliable, and aren't given as values.", "Another cut of this face gives 0.69 J/m².", "The remaining notes are on the crystal's structure and ground state.", "The crystal lies 30 meV per atom above another structure of this formula, a measured one (COD 9012149) in space group Fd-3m.", "The magnetic order is undecided, since the lowest states are too close to rank with confidence.", "The gap depends on the order: in r²SCAN and on the same k-points, another state, with opposed spins and no net moment, has a gap of 0.50 eV."]}, "run_times": {"this_property": ["The learned potential PET-OMat, first guess at the structure, which DFT may not use (7 atoms): 9 s on 4 vCPUs (AMD EPYC).", "The learned potential PET-OMat, screening and relaxations of candidate slabs, 3 runs (at most 96 atoms): from 41 s (1 face) to 3.1 min (16 faces) on 16 vCPUs (AMD EPYC), summing to 4.7 min.", "r²SCAN relaxation in a fixed cell, 5 runs (spin-polarised, cell with vacuum): from 34 s (14 atoms, 66 k-points, 7 steps) to 12 min (56 atoms, 24 k-points, 14 steps) on 16 vCPUs (AMD EPYC), summing to 18 min.", "r²SCAN single point, 10 runs (spin-polarised): from 26 s (14 atoms, 144 k-points, cell with vacuum) to 7.5 min (56 atoms, 48 k-points, cell with vacuum) on 16 vCPUs (AMD EPYC), summing to 20 min.", "r²SCAN single point with band energies, 3 runs (spin-polarised, cell with vacuum): from 74 s (28 atoms, 64 k-points, bands at 13 k-points) to 8.7 min (56 atoms, 48 k-points, bands at 17 k-points) on 16 vCPUs (AMD EPYC), summing to 13 min.", "Together these used 15 vCPU-hours.", "These runs were for 5 cuts of its faces together."]}}